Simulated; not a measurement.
{"series": "Knocking Hf, kicked with all its shared ligands, off bare monoclinic HfO₂(-111), along the normal, after a modification (O replaced by 2 Cl)", "what_changes": "the coverage, and with it the site", "about": "These values are gathered from the members' own records, and the series may have further members that aren't given here. A pair of members is compared in the methods that have both. The methods disagree on it if two put it in opposite orders, each by more than any stated margin, and it's otherwise too close to tell if one is within that margin. Signs are counted likewise. A percentage is null where the mean size is within the margin. Agreement between methods doesn't show that they're right.", "quantities": [{"quantity": "the least kick that takes it off, in eV", "methods_and_checks": ["Molecular dynamics in r²SCAN in VASP, on few k-points, with each threshold found to within 3%. Where surfaces are compared, each has one site, chosen for its few bonds to the host, and beside a foreign atom if any is. It needn't be the easiest site. A group's atoms all get the same velocity, and the threshold for a recoil of just one of them could be quite different. A sample was searched again in other functionals. Three thresholds in r²SCAN were checked against electron-beam damage. A threshold's largest part is the energy to free an atom, which was checked by 24 elements' cohesive energies, without zero-point or spin–orbit terms. In r²SCAN those are a mean of 0.36 eV (6%) off, and the differences between elements 0.51 eV (25%), of which 94% have the right sign. The three thresholds meet the marks that were set beforehand, and those differences miss theirs, of 20%. Neither check has a surface of this sort, so it's unchecked."], "members": [{"member": "1 in the cell, or 0.8 per nm²: HfCl₂ from atom 96, with 8 bonds to Hf and O", "note": "HfCl₂O leaves. Its own record lists doubts.", "r²SCAN": 16.7, "PBEsol": 15.8, "RPBE": 14.0}, {"member": "4 in the cell, or 3.1 per nm²: HfCl₂ from atom 98, with 7 bonds to Hf and O", "note": "HfCl₂O leaves. Its own record lists doubts.", "r²SCAN": 29.4}, {"member": "7 in the cell, or 5.3 per nm²: HfCl₂ from atom 91, with 6 bonds to Hf and O", "note": "HfCl₂O leaves. It probably has to squeeze past another atom. Its own record lists doubts.", "r²SCAN": 19.1}]}, {"quantity": "the frozen removal energy, in eV", "methods_and_checks": ["In VASP, on few k-points. The energy to take the kicked atoms far away with every atom frozen, theirs and the slab's, as single points on the r²SCAN structure. The slab and the free atoms are each neutral, and each the lowest that a few starting spins led to. The other methods start from r²SCAN's electronic states, and only rVV10 has long-range dispersion. Nothing relaxes, so it's more than a desorption energy. It can't be measured."], "members": [{"member": "1 in the cell, or 0.8 per nm²: HfCl₂ from atom 96, with 8 bonds to Hf and O", "note": "Its own record lists doubts.", "r²SCAN": 19.65, "r²SCAN+rVV10": 20.25, "PBEsol": 19.29, "RPBE": 16.59, "HSE06": 19.68}, {"member": "4 in the cell, or 3.1 per nm²: HfCl₂ from atom 98, with 7 bonds to Hf and O", "note": "Its own record lists doubts.", "r²SCAN": 19.44, "r²SCAN+rVV10": 20.1, "PBEsol": 19.08, "RPBE": 16.4, "HSE06": 19.36}, {"member": "7 in the cell, or 5.3 per nm²: HfCl₂ from atom 91, with 6 bonds to Hf and O", "note": "Its own record lists doubts.", "r²SCAN": 18.16, "r²SCAN+rVV10": 18.86, "PBEsol": 18.01, "RPBE": 15.23, "HSE06": 17.88}], "agreement": {"margin": 0.1, "all methods": {"on_each_member's_sign": {"agree": 3, "disagree": 0}, "on_each_pair's_order": {"agree": 3, "disagree": 0}}, "r²SCAN+rVV10 against r²SCAN": {"on_each_member's_sign": {"agree": 3, "disagree": 0}, "on_each_pair's_order": {"agree": 3, "disagree": 0}, "mean_difference": 0.653, "mean_absolute_difference_as_percent_of_the_mean_size": 3.4, "mean_absolute_difference_in_changes_between_members_as_percent_of_their_mean_size": 6.7}, "PBEsol against r²SCAN": {"on_each_member's_sign": {"agree": 3, "disagree": 0}, "on_each_pair's_order": {"agree": 3, "disagree": 0}, "mean_difference": -0.29, "mean_absolute_difference_as_percent_of_the_mean_size": 1.5, "mean_absolute_difference_in_changes_between_members_as_percent_of_their_mean_size": 14.1}, "RPBE against r²SCAN": {"on_each_member's_sign": {"agree": 3, "disagree": 0}, "on_each_pair's_order": {"agree": 3, "disagree": 0}, "mean_difference": -3.01, "mean_absolute_difference_as_percent_of_the_mean_size": 15.8, "mean_absolute_difference_in_changes_between_members_as_percent_of_their_mean_size": 8.7}, "HSE06 against r²SCAN": {"on_each_member's_sign": {"agree": 3, "disagree": 0}, "on_each_pair's_order": {"agree": 3, "disagree": 0}, "mean_difference": -0.11, "mean_absolute_difference_as_percent_of_the_mean_size": 0.7, "mean_absolute_difference_in_changes_between_members_as_percent_of_their_mean_size": 20.8}}}]}